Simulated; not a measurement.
{"material": "Pd on F-terminated diamond(111)", "family": "contacts to diamond", "design": {"semiconductor": "diamond", "face": "(111)", "contact": "Pd", "termination": "F"}, "name": "Pd on F-terminated diamond(111)", "semiconductor": "diamond", "semiconductor_face": "(111)", "contact": "Pd", "contact_structure": "fcc", "contact_space_group": "Fm-3m", "spin": "none, so any magnetic order is left out", "terminating_element": "F", "segregated_element": null, "method": "Periodic cells of alternating semiconductor and contact, each with two interfaces and its own orientation of the contact, which takes the strain. The learned potential PET-MAD chose each cell's endings and arrangement. Our DFT code then relaxed all but the semiconductor's middle in r²SCAN (PAW, 480 eV). A barrier joins r²SCAN's Fermi level to the bulk's HSE06 band edges through the electrostatic potential in that middle, with spin–orbit coupling in the valence edge. It and the interface energy are means of the cell's two interfaces. The interface energy is against the bulk semiconductor and the strained contact, whose strain energy is the learned potential's, at the chemical potentials given, which are in the middle of any range that is left free, and against the pure element for any added atoms. That with no reservoir has each cell at the potentials that favour it least, of those that the two crystals allow. A relaxation has settled once its forces are under 0.12 eV/Å and the next step promises under 0.03 eV, or once they are under 0.35 eV/Å and two steps have gained under 0.03 eV.", "check_against_measurements": {"summary": "This method failed its comparison with measurements on such contacts. Against published hole barriers of 38 contacts on bare or terminated diamond, it was 0.62 eV off (root mean square), and 0.31 eV too high on average. The difference between two contacts or terminations was 0.66 eV off, which ties with the 0.67 eV of predicting none. Compounds and interface energies are unchecked. That comparison came before terminated faces were made to keep their order, and a rerun of most of those cases was no better. The calculated gap is 5.30 eV, against a measured 5.47 (as quoted by Baumann and Nemanich, Journal of Applied Physics 83, 2072, 1998). So these values are this method's, and aren't known to be a real contact's.", "properties": {}}, "notes": ["the interface energy includes the added atoms' binding, against their own gas or crystal, so it can be negative", "every interface is clean and at 0 K; the search lets the outer 3 to 4 Å of each crystal mix, which for a reactive metal can take up most or all of the contact, as that may be only 11 Å thick", "the search is short and can miss the lowest arrangement, and the barriers have no image lowering or band bending", "the k-mesh is shifted to leave out the zone's centre, so states at a band's very edge aren't sampled; a negative barrier means that the Fermi level lies in the band, and its size is rough", "VASP supplied the band edges' small steps from the k-mesh to the true extrema, and the spin–orbit shift", "each face has one terminating atom for each of its outer atoms, and the search favoured arrangements that keep that layer on it under the contact"], "electron_barrier_eV": 1.44, "hole_barrier_eV": 3.86, "hse06_band_gap_eV": 5.3, "interface_energy_J_per_m2": -4.19, "interface_energy_with_no_reservoir_J_per_m2": -4.19, "values_are": "means over the cells", "cells_without_a_result": 0, "barrier_standard_error_eV": 0.13, "barrier_standard_error_is": "from the 0.23 eV by which such a contact's cells usually scatter", "chemical_potentials_against_the_elements_eV": {"C": 0.0, "Pd": 0.0}, "cells": [{"contact_face": "(111)", "contact_strains_percent": [3.3, 3.3], "area_angstrom2": 49.4, "formula": "C180F18Pd49", "electron_barrier_eV": 1.46, "hole_barrier_eV": 3.83, "interface_energy_J_per_m2": -4.19, "k_mesh": [4, 4, 1], "largest_force_eV_per_angstrom": 0.296, "relaxation_settled": true, "thickest_mixed_layer_angstrom": 0.0, "contact_atoms": 49, "contact_atoms_over_3.6_angstrom_from_the_semiconductors": 49, "structure_from_the_learned_potential": {"lattice_angstrom": [[7.553, 0.0, 0.0], [-3.777, 6.541, 0.0], [3.005, -3.073, 40.031]], "species": ["Pd", "Pd", "Pd", "Pd", "Pd", "Pd", "Pd", "Pd", "Pd", "Pd", "Pd", "Pd", "Pd", "Pd", "F", "F", "F", "F", "F", "F", "F", "F", "F", "C", "C", "C", "C", "C", "C", "C", "C", "C", "C", "C", "C", "C", "C", "C", "C", "C", "C", "C", "C", "C", "C", "C", "C", "C", "C", "C", "C", "C", "C", "C", "C", "C", "C", "C", "C", "C", "C", "C", "C", "C", "C", "C", "C", "C", "C", "C", "C", "C", "C", "C", "C", "C", "C", "C", "C", "C", "C", "C", "C", "C", "C", "C", "C", "C", "C", "C", "C", "C", "C", "C", "C", "C", "C", "C", "C", "C", "C", "C", "C", "C", "C", "C", "C", "C", "C", "C", "C", "C", "C", "C", "C", "C", "C", "C", "C", "C", "C", "C", "C", "C", "C", "C", "C", "C", "C", "C", "C", "C", "C", "C", "C", "C", "C", "C", "C", "C", "C", "C", "C", "C", "C", "C", "C", "C", "C", "C", "C", "C", "C", "C", "C", "C", "C", "C", "C", "C", "C", "C", "C", "C", "C", "C", "C", "C", "C", "C", "C", "C", "C", "C", "C", "C", "C", "C", "C", "C", "C", "C", "C", "C", "C", "C", "C", "C", "C", "C", "C", "C", "C", "C", "C", "C", "C", "C", "C", "C", "C", "C", "C", "F", "F", "F", "F", "F", "F", "F", "F", "F", "Pd", "Pd", "Pd", "Pd", "Pd", "Pd", "Pd", "Pd", "Pd", "Pd", "Pd", "Pd", "Pd", "Pd", "Pd", "Pd", "Pd", "Pd", "Pd", "Pd", "Pd", "Pd", "Pd", "Pd", "Pd", "Pd", "Pd", "Pd", "Pd", "Pd", "Pd", "Pd", "Pd", "Pd", "Pd"], "cartesian_positions_angstrom": [[5.228, 2.517, -16.689], [0.374, 3.447, -16.686], [-1.781, 5.32, -16.687], [2.531, 1.581, -16.686], [-0.165, 0.645, -16.684], [0.914, 6.254, -16.683], [3.072, 4.384, -16.684], [-0.704, 2.203, -14.517], [4.698, 4.075, -14.518], [-0.159, 5.002, -14.515], [2.002, 3.137, -14.513], [4.153, 1.266, -14.516], [1.452, 0.337, -14.513], [2.534, 5.941, -14.51], [-2.519, 4.374, -11.901], [1.26, 2.187, -11.898], [2.516, 0.016, -11.898], [-0.0, 4.357, -11.898], [2.528, 4.363, -11.897], [3.774, 2.188, -11.897], [5.04, 0.016, -11.895], [-0.002, -0.006, -11.896], [-1.266, 2.189, -11.896], [-2.52, 4.367, -10.515], [1.257, 6.55, -10.511], [1.257, 2.186, -10.52], [2.517, 0.009, -10.516], [2.513, 4.368, -10.515], [-0.002, 4.367, -10.516], [3.774, 2.187, -10.514], [-0.002, 0.011, -10.517], [-1.259, 2.187, -10.515], [-1.26, 5.098, -10.021], [2.514, 2.915, -10.023], [0.0, 2.913, -10.024], [1.257, 0.734, -10.024], [3.773, 5.099, -10.022], [6.293, 0.735, -10.02], [5.035, 2.912, -10.02], [1.255, 5.096, -10.019], [3.774, 0.734, -10.02], [3.777, 5.092, -8.477], [-1.257, 5.093, -8.477], [1.26, 0.732, -8.478], [2.517, 2.913, -8.476], [6.295, 0.731, -8.477], [1.259, 5.094, -8.475], [0.001, 2.914, -8.478], [3.777, 0.731, -8.477], [5.036, 2.913, -8.476], [2.518, 1.459, -7.959], [-2.516, 5.819, -7.965], [1.26, 3.64, -7.96], [0.0, 1.46, -7.962], [-1.259, 3.638, -7.964], [0.001, 5.821, -7.959], [2.52, 5.82, -7.959], [5.036, 1.459, -7.962], [3.777, 3.639, -7.96], [1.258, 3.64, -6.42], [2.517, 1.458, -6.419], [-2.52, 5.818, -6.42], [5.035, 1.456, -6.421], [2.515, 5.817, -6.421], [0.001, 5.817, -6.417], [3.774, 3.638, -6.418], [-0.002, 1.458, -6.421], [-1.26, 3.637, -6.422], [-0.004, 0.005, -5.91], [2.516, 4.366, -5.906], [5.035, 4.363, -5.911], [3.775, 2.184, -5.908], [1.257, 2.185, -5.907], [6.293, 2.185, -5.906], [2.517, 0.006, -5.909], [5.037, 0.003, -5.904], [-0.002, 4.363, -5.905], [2.518, 4.365, -4.365], [0.002, 0.004, -4.367], [3.778, 2.18, -4.369], [1.26, 2.183, -4.366], [6.295, 2.182, -4.366], [2.519, 0.005, -4.369], [-2.516, 4.363, -4.37], [5.035, 0.003, -4.364], [0.002, 4.364, -4.365], [5.035, 2.909, -3.855], [3.778, 5.09, -3.857], [6.295, 0.73, -3.852], [0.001, 2.91, -3.852], [-1.258, 5.091, -3.855], [1.26, 0.731, -3.853], [2.52, 2.91, -3.854], [1.26, 5.09, -3.851], [3.778, 0.73, -3.85], [5.036, 2.907, -2.313], [3.777, 5.088, -2.313], [6.294, 0.727, -2.313], [0.0, 2.907, -2.313], [-1.259, 5.088, -2.313], [1.259, 0.727, -2.313], [2.518, 2.907, -2.313], [1.259, 5.088, -2.313], [3.777, 0.727, -2.313], [-1.259, 3.634, -1.799], [-2.518, 5.814, -1.799], [0.0, 1.454, -1.799], [1.259, 3.634, -1.799], [0.0, 5.814, -1.799], [2.518, 1.454, -1.799], [3.777, 3.634, -1.799], [2.518, 5.814, -1.799], [5.036, 1.454, -1.799], [-1.259, 3.634, -0.257], [-2.518, 5.814, -0.257], [0.0, 1.454, -0.257], [1.259, 3.634, -0.257], [0.0, 5.814, -0.257], [2.518, 1.454, -0.257], [3.777, 3.634, -0.257], [2.518, 5.814, -0.257], [5.036, 1.454, -0.257], [0.0, 4.361, 0.257], [-1.259, 6.541, 0.257], [1.259, 2.18, 0.257], [2.518, 4.361, 0.257], [1.259, 6.541, 0.257], [3.777, 2.18, 0.257], [5.036, 4.361, 0.257], [0.0, 0.0, 0.257], [-1.259, 2.18, 0.257], [0.0, 4.361, 1.799], [-1.259, 6.541, 1.799], [1.259, 2.18, 1.799], [2.518, 4.361, 1.799], [1.259, 6.541, 1.799], [3.777, 2.18, 1.799], [5.036, 4.361, 1.799], [0.0, 0.0, 1.799], [-1.259, 2.18, 1.799], [1.259, 5.088, 2.313], [3.777, 0.727, 2.313], [2.518, 2.907, 2.313], [3.777, 5.088, 2.313], [6.294, 0.727, 2.313], [5.036, 2.907, 2.313], [-1.259, 5.088, 2.313], [1.259, 0.727, 2.313], [0.0, 2.907, 2.313], [1.255, 5.085, 3.852], [3.771, 0.723, 3.853], [2.513, 2.907, 3.85], [3.769, 5.085, 3.852], [6.288, 0.721, 3.856], [5.028, 2.907, 3.853], [-1.265, 5.086, 3.852], [1.252, 0.725, 3.853], [-0.004, 2.904, 3.854], [2.513, 5.809, 4.363], [-2.526, 5.811, 4.361], [3.77, 3.633, 4.361], [-0.006, 1.45, 4.366], [5.03, 1.453, 4.365], [-1.264, 3.631, 4.364], [1.256, 3.631, 4.362], [2.512, 1.454, 4.365], [-0.004, 5.81, 4.364], [2.51, 5.81, 5.903], [3.768, 3.633, 5.901], [5.026, 1.453, 5.907], [-2.529, 5.81, 5.903], [2.509, 1.451, 5.907], [-0.01, 1.45, 5.907], [1.252, 3.63, 5.903], [-0.008, 5.81, 5.907], [-1.268, 3.632, 5.905], [3.768, 6.538, 6.416], [-1.269, 6.538, 6.416], [1.252, 6.54, 6.413], [1.251, 2.177, 6.419], [2.511, 4.356, 6.412], [3.767, 2.182, 6.416], [6.286, 2.178, 6.418], [-0.007, 4.355, 6.419], [5.027, 4.358, 6.414], [-1.27, 6.538, 7.964], [1.249, 2.172, 7.963], [3.764, 2.174, 7.962], [1.248, 6.533, 7.961], [3.765, 6.536, 7.961], [6.286, 2.176, 7.964], [-0.013, 4.353, 7.967], [5.026, 4.355, 7.959], [2.504, 4.355, 7.956], [3.768, 0.72, 8.454], [6.285, 0.721, 8.456], [5.027, 2.901, 8.454], [1.246, 0.719, 8.457], [3.766, 5.079, 8.45], [1.248, 5.077, 8.454], [-0.007, 2.9, 8.461], [2.506, 2.904, 8.452], [-1.271, 5.082, 8.457], [6.289, 0.72, 9.844], [5.016, 2.908, 9.843], [3.764, 0.719, 9.838], [3.78, 5.095, 9.838], [1.258, 0.717, 9.84], [-0.01, 2.914, 9.843], [1.239, 5.085, 9.836], [2.502, 2.912, 9.836], [-1.259, 5.078, 9.839], [0.143, 1.012, 12.458], [4.996, 0.078, 12.457], [0.675, 3.814, 12.458], [-1.477, 5.686, 12.461], [2.837, 1.954, 12.46], [5.534, 2.879, 12.464], [3.378, 4.753, 12.463], [-0.405, 2.569, 14.633], [1.754, 0.698, 14.632], [2.832, 6.309, 14.634], [0.137, 5.372, 14.634], [2.294, 3.505, 14.634], [4.449, 1.633, 14.635], [-2.562, 4.438, 14.637], [1.754, 5.058, 16.804], [-0.943, 4.124, 16.804], [3.912, 3.189, 16.804], [3.372, 0.385, 16.803], [-3.102, 5.993, 16.803], [1.215, 2.254, 16.801], [6.07, 1.321, 16.803], [4.992, 0.072, 18.99], [-1.482, 5.678, 18.99], [3.374, 4.744, 18.99], [2.834, 1.94, 18.99], [0.137, 1.006, 18.99], [0.677, 3.809, 18.99], [5.532, 2.875, 18.991], [4.454, 1.626, 21.179], [1.757, 0.691, 21.175], [2.835, 6.298, 21.176], [2.298, 3.495, 21.177], [-0.401, 2.559, 21.178], [0.138, 5.363, 21.176], [-2.558, 4.429, 21.178]]}, "structure_relaxed_in_r2scan": {"lattice_angstrom": [[7.553, 0.0, 0.0], [-3.777, 6.541, 0.0], [2.881, -3.141, 40.955]], "species": ["Pd", "Pd", "Pd", "Pd", "Pd", "Pd", "Pd", "Pd", "Pd", "Pd", "Pd", "Pd", "Pd", "Pd", "F", "F", "F", "F", "F", "F", "F", "F", "F", "C", "C", "C", "C", "C", "C", "C", "C", "C", "C", "C", "C", "C", "C", "C", "C", "C", "C", "C", "C", "C", "C", "C", "C", "C", "C", "C", "C", "C", "C", "C", "C", "C", "C", "C", "C", "C", "C", "C", "C", "C", "C", "C", "C", "C", "C", "C", "C", "C", "C", "C", "C", "C", "C", "C", "C", "C", "C", "C", "C", "C", "C", "C", "C", "C", "C", "C", "C", "C", "C", "C", "C", "C", "C", "C", "C", "C", "C", "C", "C", "C", "C", "C", "C", "C", "C", "C", "C", "C", "C", "C", "C", "C", "C", "C", "C", "C", "C", "C", "C", "C", "C", "C", "C", "C", "C", "C", "C", "C", "C", "C", "C", "C", "C", "C", "C", "C", "C", "C", "C", "C", "C", "C", "C", "C", "C", "C", "C", "C", "C", "C", "C", "C", "C", "C", "C", "C", "C", "C", "C", "C", "C", "C", "C", "C", "C", "C", "C", "C", "C", "C", "C", "C", "C", "C", "C", "C", "C", "C", "C", "C", "C", "C", "C", "C", "C", "C", "C", "C", "C", "C", "C", "C", "C", "C", "C", "C", "C", "C", "C", "F", "F", "F", "F", "F", "F", "F", "F", "F", "Pd", "Pd", "Pd", "Pd", "Pd", "Pd", "Pd", "Pd", "Pd", "Pd", "Pd", "Pd", "Pd", "Pd", "Pd", "Pd", "Pd", "Pd", "Pd", "Pd", "Pd", "Pd", "Pd", "Pd", "Pd", "Pd", "Pd", "Pd", "Pd", "Pd", "Pd", "Pd", "Pd", "Pd", "Pd"], "cartesian_positions_angstrom": [[5.247, 2.528, -17.204], [0.391, 3.463, -17.204], [-1.767, 5.331, -17.204], [2.549, 1.594, -17.204], [-0.148, 0.659, -17.204], [0.931, 6.266, -17.204], [3.089, 4.397, -17.204], [-0.737, 2.169, -15.02], [4.656, 4.037, -15.019], [-0.199, 4.973, -15.019], [1.96, 3.104, -15.019], [4.118, 1.234, -15.019], [1.42, 0.3, -15.018], [2.499, 5.907, -15.019], [-2.514, 4.362, -11.889], [1.258, 2.176, -11.889], [2.521, -0.003, -11.889], [0.001, 4.359, -11.888], [2.517, 4.362, -11.887], [3.774, 2.183, -11.886], [5.03, -0.001, -11.887], [-0.001, 0.001, -11.89], [-1.263, 2.18, -11.887], [-2.518, 4.361, -10.523], [1.259, 6.541, -10.524], [1.258, 2.179, -10.526], [2.516, -0.001, -10.526], [2.518, 4.361, -10.523], [-0.0, 4.36, -10.523], [3.776, 2.18, -10.523], [0.001, -0.0, -10.527], [-1.259, 2.179, -10.523], [-1.259, 5.088, -10.024], [2.516, 2.906, -10.022], [0.0, 2.906, -10.022], [1.258, 0.727, -10.021], [3.777, 5.088, -10.024], [6.295, 0.726, -10.023], [5.035, 2.906, -10.024], [1.258, 5.087, -10.024], [3.774, 0.726, -10.024], [3.776, 5.087, -8.478], [-1.259, 5.088, -8.479], [1.26, 0.726, -8.475], [2.517, 2.907, -8.477], [6.294, 0.727, -8.477], [1.259, 5.088, -8.478], [0.001, 2.907, -8.478], [3.776, 0.727, -8.478], [5.036, 2.908, -8.479], [2.518, 1.454, -7.962], [-2.518, 5.814, -7.963], [1.258, 3.634, -7.962], [0.001, 1.455, -7.962], [-1.258, 3.634, -7.964], [-0.001, 5.815, -7.963], [2.518, 5.814, -7.963], [5.034, 1.455, -7.964], [3.777, 3.633, -7.964], [1.258, 3.634, -6.422], [2.518, 1.452, -6.422], [-2.519, 5.813, -6.422], [5.035, 1.454, -6.423], [2.518, 5.814, -6.422], [-0.0, 5.815, -6.424], [3.778, 3.634, -6.423], [-0.0, 1.454, -6.422], [-1.259, 3.633, -6.422], [-0.0, 0.0, -5.909], [2.519, 4.36, -5.91], [5.036, 4.36, -5.909], [3.775, 2.18, -5.91], [1.259, 2.18, -5.911], [6.294, 2.179, -5.91], [2.516, -0.002, -5.91], [5.035, 0.0, -5.91], [-0.001, 4.361, -5.911], [2.518, 4.361, -4.368], [-0.0, 0.001, -4.367], [3.777, 2.181, -4.369], [1.258, 2.181, -4.37], [6.295, 2.181, -4.369], [2.518, -0.0, -4.369], [-2.517, 4.361, -4.368], [5.036, 0.0, -4.368], [-0.0, 4.36, -4.37], [5.036, 2.907, -3.855], [3.777, 5.088, -3.854], [6.294, 0.728, -3.854], [0.0, 2.907, -3.854], [-1.258, 5.088, -3.854], [1.26, 0.728, -3.854], [2.518, 2.906, -3.855], [1.258, 5.087, -3.854], [3.776, 0.727, -3.854], [5.036, 2.907, -2.313], [3.777, 5.088, -2.313], [6.294, 0.727, -2.313], [0.0, 2.907, -2.313], [-1.259, 5.088, -2.313], [1.259, 0.727, -2.313], [2.518, 2.907, -2.313], [1.259, 5.088, -2.313], [3.777, 0.727, -2.313], [-1.259, 3.634, -1.799], [-2.518, 5.814, -1.799], [0.0, 1.454, -1.799], [1.259, 3.634, -1.799], [0.0, 5.814, -1.799], [2.518, 1.454, -1.799], [3.777, 3.634, -1.799], [2.518, 5.814, -1.799], [5.036, 1.454, -1.799], [-1.259, 3.634, -0.257], [-2.518, 5.814, -0.257], [0.0, 1.454, -0.257], [1.259, 3.634, -0.257], [0.0, 5.814, -0.257], [2.518, 1.454, -0.257], [3.777, 3.634, -0.257], [2.518, 5.814, -0.257], [5.036, 1.454, -0.257], [0.0, 4.361, 0.257], [-1.259, 6.541, 0.257], [1.259, 2.18, 0.257], [2.518, 4.361, 0.257], [1.259, 6.541, 0.257], [3.777, 2.18, 0.257], [5.036, 4.361, 0.257], [0.0, 0.0, 0.257], [-1.259, 2.18, 0.257], [0.0, 4.361, 1.799], [-1.259, 6.541, 1.799], [1.259, 2.18, 1.799], [2.518, 4.361, 1.799], [1.259, 6.541, 1.799], [3.777, 2.18, 1.799], [5.036, 4.361, 1.799], [0.0, 0.0, 1.799], [-1.259, 2.18, 1.799], [1.259, 5.088, 2.313], [3.777, 0.727, 2.313], [2.518, 2.907, 2.313], [3.777, 5.088, 2.313], [6.294, 0.727, 2.313], [5.036, 2.907, 2.313], [-1.259, 5.088, 2.313], [1.259, 0.727, 2.313], [0.0, 2.907, 2.313], [1.259, 5.086, 3.854], [3.775, 0.727, 3.854], [2.519, 2.909, 3.853], [3.776, 5.086, 3.854], [6.296, 0.728, 3.854], [5.037, 2.906, 3.854], [-1.26, 5.089, 3.856], [1.259, 0.727, 3.855], [0.0, 2.908, 3.855], [2.518, 5.814, 4.367], [-2.519, 5.814, 4.366], [3.779, 3.634, 4.367], [0.001, 1.455, 4.37], [5.036, 1.453, 4.366], [-1.259, 3.635, 4.367], [1.259, 3.633, 4.37], [2.517, 1.456, 4.371], [-0.0, 5.814, 4.367], [2.517, 5.815, 5.909], [3.776, 3.633, 5.906], [5.035, 1.452, 5.907], [-2.519, 5.815, 5.907], [2.518, 1.454, 5.909], [-0.0, 1.453, 5.911], [1.26, 3.634, 5.908], [0.002, 5.815, 5.907], [-1.258, 3.633, 5.907], [3.775, 6.541, 6.424], [-1.258, 6.542, 6.423], [1.258, 6.541, 6.421], [1.26, 2.181, 6.421], [2.518, 4.361, 6.422], [3.777, 2.18, 6.423], [6.293, 2.18, 6.423], [0.0, 4.361, 6.422], [5.036, 4.36, 6.424], [-1.26, 6.543, 7.969], [1.26, 2.181, 7.967], [3.777, 2.181, 7.968], [1.26, 6.542, 7.966], [3.776, 6.542, 7.968], [6.293, 2.181, 7.967], [0.001, 4.36, 7.968], [5.036, 4.363, 7.971], [2.518, 4.362, 7.967], [3.777, 0.727, 8.467], [6.293, 0.728, 8.467], [5.035, 2.909, 8.47], [1.258, 0.729, 8.469], [3.776, 5.088, 8.469], [1.259, 5.088, 8.465], [-0.0, 2.906, 8.469], [2.518, 2.908, 8.47], [-1.256, 5.089, 8.468], [6.292, 0.724, 9.832], [5.028, 2.91, 9.84], [3.779, 0.726, 9.831], [3.778, 5.089, 9.838], [1.257, 0.729, 9.835], [-0.003, 2.906, 9.835], [1.258, 5.09, 9.83], [2.518, 2.912, 9.835], [-1.254, 5.086, 9.839], [0.222, 1.076, 12.893], [5.078, 0.141, 12.894], [0.762, 3.879, 12.894], [-1.396, 5.749, 12.894], [2.921, 2.01, 12.894], [5.619, 2.945, 12.894], [3.46, 4.813, 12.895], [-0.365, 2.587, 15.076], [1.793, 0.718, 15.075], [2.872, 6.325, 15.076], [0.175, 5.391, 15.075], [2.333, 3.522, 15.075], [4.491, 1.653, 15.075], [-2.523, 4.456, 15.076], [1.749, 5.041, 17.236], [-0.949, 4.106, 17.236], [3.906, 3.172, 17.236], [3.367, 0.369, 17.236], [-3.107, 5.976, 17.236], [1.209, 2.238, 17.236], [6.064, 1.303, 17.236], [4.962, 0.054, 19.411], [-1.512, 5.661, 19.411], [3.343, 4.727, 19.411], [2.804, 1.923, 19.411], [0.106, 0.989, 19.41], [0.646, 3.792, 19.411], [5.501, 2.858, 19.411], [4.398, 1.608, 21.587], [1.7, 0.674, 21.587], [2.779, 6.28, 21.587], [2.24, 3.477, 21.587], [-0.458, 2.542, 21.587], [0.082, 5.346, 21.587], [-2.616, 4.411, 21.587]]}}, {"contact_face": "(111)", "contact_strains_percent": [3.3, 3.3], "area_angstrom2": 49.4, "formula": "C180F18Pd49", "electron_barrier_eV": 1.45, "hole_barrier_eV": 3.85, "interface_energy_J_per_m2": -4.19, "k_mesh": [4, 4, 1], "largest_force_eV_per_angstrom": 0.139, "relaxation_settled": true, "thickest_mixed_layer_angstrom": 0.0, "contact_atoms": 49, "contact_atoms_over_3.6_angstrom_from_the_semiconductors": 49, "structure_from_the_learned_potential": {"lattice_angstrom": [[7.553, 0.0, 0.0], [-3.777, 6.541, 0.0], [-1.399, -2.312, 40.03]], "species": ["Pd", "Pd", "Pd", "Pd", "Pd", "Pd", "Pd", "Pd", "Pd", "Pd", "Pd", "Pd", "Pd", "Pd", "F", "F", "F", "F", "F", "F", "F", "F", "F", "C", "C", "C", "C", "C", "C", "C", "C", "C", "C", "C", "C", "C", "C", "C", "C", "C", "C", "C", "C", "C", "C", "C", "C", "C", "C", "C", "C", "C", "C", "C", "C", "C", "C", "C", "C", "C", "C", "C", "C", "C", "C", "C", "C", "C", "C", "C", "C", "C", "C", "C", "C", "C", "C", "C", "C", "C", "C", "C", "C", "C", "C", "C", "C", "C", "C", "C", "C", "C", "C", "C", "C", "C", "C", "C", "C", "C", "C", "C", "C", "C", "C", "C", "C", "C", "C", "C", "C", "C", "C", "C", "C", "C", "C", "C", "C", "C", "C", "C", "C", "C", "C", "C", "C", "C", "C", "C", "C", "C", "C", "C", "C", "C", "C", "C", "C", "C", "C", "C", "C", "C", "C", "C", "C", "C", "C", "C", "C", "C", "C", "C", "C", "C", "C", "C", "C", "C", "C", "C", "C", "C", "C", "C", "C", "C", "C", "C", "C", "C", "C", "C", "C", "C", "C", "C", "C", "C", "C", "C", "C", "C", "C", "C", "C", "C", "C", "C", "C", "C", "C", "C", "C", "C", "C", "C", "C", "C", "C", "C", "C", "F", "F", "F", "F", "F", "F", "F", "F", "F", "Pd", "Pd", "Pd", "Pd", "Pd", "Pd", "Pd", "Pd", "Pd", "Pd", "Pd", "Pd", "Pd", "Pd", "Pd", "Pd", "Pd", "Pd", "Pd", "Pd", "Pd", "Pd", "Pd", "Pd", "Pd", "Pd", "Pd", "Pd", "Pd", "Pd", "Pd", "Pd", "Pd", "Pd", "Pd"], "cartesian_positions_angstrom": [[2.541, 5.945, -16.69], [2.0, 3.141, -16.687], [-0.155, 5.013, -16.687], [1.464, 0.338, -16.686], [4.159, 1.275, -16.687], [4.698, 4.077, -16.685], [-0.696, 2.206, -16.685], [0.928, 6.258, -14.52], [3.084, 4.386, -14.518], [-0.153, 0.65, -14.517], [0.385, 3.458, -14.517], [-1.772, 5.32, -14.515], [2.544, 1.584, -14.513], [5.242, 2.52, -14.514], [5.034, 0.01, -11.901], [0.005, 0.001, -11.904], [2.522, -0.002, -11.903], [3.787, 2.182, -11.899], [-2.516, 4.365, -11.895], [2.516, 4.365, -11.895], [0.007, 4.373, -11.894], [6.298, 2.182, -11.899], [1.254, 2.191, -11.898], [5.036, 0.002, -10.519], [2.516, -0.001, -10.521], [3.778, 2.181, -10.52], [0.003, 0.002, -10.52], [-2.515, 4.364, -10.513], [0.004, 4.365, -10.512], [-1.26, 2.179, -10.52], [2.516, 4.363, -10.513], [1.26, 2.182, -10.521], [3.779, 0.729, -10.027], [1.261, 5.09, -10.02], [1.261, 0.728, -10.026], [0.0, 2.91, -10.025], [3.779, 5.088, -10.02], [-1.257, 5.089, -10.021], [6.296, 0.727, -10.023], [5.038, 2.908, -10.022], [2.519, 2.908, -10.023], [1.26, 5.094, -8.475], [1.259, 0.729, -8.481], [-1.257, 5.091, -8.478], [6.297, 0.726, -8.478], [3.78, 0.73, -8.479], [5.035, 2.909, -8.476], [0.002, 2.911, -8.48], [2.519, 2.91, -8.477], [3.777, 5.092, -8.473], [-2.516, 5.815, -7.961], [5.042, 1.452, -7.962], [3.776, 3.636, -7.958], [2.52, 1.452, -7.966], [0.001, 5.815, -7.961], [1.261, 3.637, -7.96], [-1.256, 3.636, -7.961], [2.519, 5.817, -7.956], [-0.002, 1.454, -7.965], [5.039, 1.449, -6.422], [3.777, 3.634, -6.417], [-2.517, 5.813, -6.42], [1.258, 3.634, -6.419], [2.519, 5.814, -6.419], [2.518, 1.45, -6.424], [0.002, 1.451, -6.424], [-1.258, 3.633, -6.421], [0.001, 5.814, -6.421], [1.26, 6.538, -5.909], [-3.775, 6.54, -5.909], [-1.257, 6.538, -5.908], [0.002, 4.362, -5.905], [5.037, 4.361, -5.904], [6.297, 2.179, -5.91], [1.261, 2.18, -5.91], [2.517, 4.363, -5.903], [3.779, 2.176, -5.908], [-0.0, 4.364, -4.365], [0.0, 0.002, -4.366], [1.26, 6.539, -4.367], [-1.26, 2.18, -4.366], [-1.259, 6.541, -4.365], [5.035, 4.362, -4.364], [1.26, 2.183, -4.367], [2.515, 4.362, -4.362], [3.776, 2.182, -4.364], [5.034, 2.91, -3.852], [3.776, 5.088, -3.852], [6.294, 0.727, -3.851], [-0.0, 2.91, -3.853], [-1.26, 5.087, -3.852], [1.259, 0.729, -3.851], [2.518, 2.91, -3.85], [1.257, 5.088, -3.85], [3.777, 0.727, -3.852], [5.036, 2.907, -2.313], [3.777, 5.088, -2.313], [6.294, 0.727, -2.313], [0.0, 2.907, -2.313], [-1.259, 5.088, -2.313], [1.259, 0.727, -2.313], [2.518, 2.907, -2.313], [1.259, 5.088, -2.313], [3.777, 0.727, -2.313], [-1.259, 3.634, -1.799], [-2.518, 5.814, -1.799], [0.0, 1.454, -1.799], [1.259, 3.634, -1.799], [0.0, 5.814, -1.799], [2.518, 1.454, -1.799], [3.777, 3.634, -1.799], [2.518, 5.814, -1.799], [5.036, 1.454, -1.799], [-1.259, 3.634, -0.257], [-2.518, 5.814, -0.257], [0.0, 1.454, -0.257], [1.259, 3.634, -0.257], [0.0, 5.814, -0.257], [2.518, 1.454, -0.257], [3.777, 3.634, -0.257], [2.518, 5.814, -0.257], [5.036, 1.454, -0.257], [0.0, 4.361, 0.257], [-1.259, 6.541, 0.257], [1.259, 2.18, 0.257], [2.518, 4.361, 0.257], [1.259, 6.541, 0.257], [3.777, 2.18, 0.257], [5.036, 4.361, 0.257], [0.0, 0.0, 0.257], [-1.259, 2.18, 0.257], [0.0, 4.361, 1.799], [-1.259, 6.541, 1.799], [1.259, 2.18, 1.799], [2.518, 4.361, 1.799], [1.259, 6.541, 1.799], [3.777, 2.18, 1.799], [5.036, 4.361, 1.799], [0.0, 0.0, 1.799], [-1.259, 2.18, 1.799], [1.259, 5.088, 2.313], [3.777, 0.727, 2.313], [2.518, 2.907, 2.313], [3.777, 5.088, 2.313], [6.294, 0.727, 2.313], [5.036, 2.907, 2.313], [-1.259, 5.088, 2.313], [1.259, 0.727, 2.313], [0.0, 2.907, 2.313], [1.259, 5.086, 3.856], [3.777, 0.73, 3.854], [2.51, 2.902, 3.85], [3.774, 5.088, 3.85], [6.292, 0.729, 3.851], [5.034, 2.899, 3.848], [-1.261, 5.09, 3.853], [1.252, 0.726, 3.85], [-0.002, 2.905, 3.852], [3.776, 3.631, 4.359], [-2.522, 5.815, 4.362], [0.002, 5.818, 4.365], [-0.004, 1.451, 4.36], [1.254, 3.632, 4.362], [5.036, 1.448, 4.363], [-1.262, 3.632, 4.361], [2.516, 5.819, 4.36], [2.514, 1.448, 4.357], [-0.005, 1.454, 5.902], [0.001, 5.817, 5.908], [3.772, 3.628, 5.909], [-2.522, 5.814, 5.904], [2.514, 1.447, 5.9], [-1.264, 3.632, 5.904], [2.515, 5.816, 5.904], [5.034, 1.449, 5.896], [1.255, 3.632, 5.902], [1.255, 2.177, 6.414], [-1.266, 2.174, 6.411], [2.512, -0.003, 6.416], [3.777, 2.169, 6.405], [3.775, 6.543, 6.416], [-0.002, 4.36, 6.418], [2.512, 4.361, 6.415], [1.26, 6.546, 6.416], [-2.522, 4.362, 6.421], [6.29, 2.178, 7.956], [1.252, 2.178, 7.957], [-0.002, 4.36, 7.961], [2.515, 4.358, 7.96], [5.034, -0.0, 7.962], [-1.258, 6.54, 7.966], [3.771, 6.543, 7.96], [3.774, 2.174, 7.956], [-2.52, 4.358, 7.969], [1.253, 0.726, 8.456], [5.03, 2.902, 8.454], [-0.006, 2.907, 8.453], [1.257, 5.088, 8.458], [6.291, 0.726, 8.456], [2.513, 2.902, 8.451], [3.778, 0.723, 8.457], [3.771, 5.089, 8.462], [-1.259, 5.085, 8.466], [1.25, 0.729, 9.842], [1.244, 5.094, 9.842], [-0.007, 2.907, 9.836], [3.768, 5.09, 9.844], [2.508, 2.898, 9.833], [6.278, 0.723, 9.839], [5.038, 2.898, 9.835], [-1.26, 5.081, 9.854], [3.782, 0.729, 9.839], [-2.628, 5.82, 12.455], [1.688, 2.084, 12.456], [-0.468, 3.949, 12.457], [2.223, 4.886, 12.458], [4.387, 3.017, 12.46], [6.544, 1.146, 12.461], [3.845, 0.216, 12.462], [0.064, 2.392, 14.63], [2.764, 3.326, 14.63], [-2.092, 4.263, 14.631], [2.22, 0.524, 14.632], [3.302, 6.128, 14.632], [0.603, 5.198, 14.632], [4.92, 1.458, 14.636], [1.682, 6.44, 16.802], [0.601, 0.834, 16.801], [-1.555, 2.704, 16.801], [3.84, 4.571, 16.801], [3.299, 1.768, 16.801], [1.142, 3.638, 16.798], [-1.016, 5.507, 16.801], [6.537, 1.144, 18.988], [1.682, 2.079, 18.987], [-0.476, 3.948, 18.987], [-2.635, 5.817, 18.987], [4.38, 3.013, 18.988], [2.221, 4.882, 18.987], [3.84, 0.21, 18.988], [0.062, 2.388, 21.172], [2.761, 3.323, 21.174], [0.601, 5.192, 21.173], [2.22, 0.52, 21.174], [-2.095, 4.258, 21.173], [3.299, 6.126, 21.174], [4.918, 1.454, 21.176]]}, "structure_relaxed_in_r2scan": {"lattice_angstrom": [[7.553, 0.0, 0.0], [-3.777, 6.541, 0.0], [-1.267, -2.21, 40.852]], "species": ["Pd", "Pd", "Pd", "Pd", "Pd", "Pd", "Pd", "Pd", "Pd", "Pd", "Pd", "Pd", "Pd", "Pd", "F", "F", "F", "F", "F", "F", "F", "F", "F", "C", "C", "C", "C", "C", "C", "C", "C", "C", "C", "C", "C", "C", "C", "C", "C", "C", "C", "C", "C", "C", "C", "C", "C", "C", "C", "C", "C", "C", "C", "C", "C", "C", "C", "C", "C", "C", "C", "C", "C", "C", "C", "C", "C", "C", "C", "C", "C", "C", "C", "C", "C", "C", "C", "C", "C", "C", "C", "C", "C", "C", "C", "C", "C", "C", "C", "C", "C", "C", "C", "C", "C", "C", "C", "C", "C", "C", "C", "C", "C", "C", "C", "C", "C", "C", "C", "C", "C", "C", "C", "C", "C", "C", "C", "C", "C", "C", "C", "C", "C", "C", "C", "C", "C", "C", "C", "C", "C", "C", "C", "C", "C", "C", "C", "C", "C", "C", "C", "C", "C", "C", "C", "C", "C", "C", "C", "C", "C", "C", "C", "C", "C", "C", "C", "C", "C", "C", "C", "C", "C", "C", "C", "C", "C", "C", "C", "C", "C", "C", "C", "C", "C", "C", "C", "C", "C", "C", "C", "C", "C", "C", "C", "C", "C", "C", "C", "C", "C", "C", "C", "C", "C", "C", "C", "C", "C", "C", "C", "C", "C", "F", "F", "F", "F", "F", "F", "F", "F", "F", "Pd", "Pd", "Pd", "Pd", "Pd", "Pd", "Pd", "Pd", "Pd", "Pd", "Pd", "Pd", "Pd", "Pd", "Pd", "Pd", "Pd", "Pd", "Pd", "Pd", "Pd", "Pd", "Pd", "Pd", "Pd", "Pd", "Pd", "Pd", "Pd", "Pd", "Pd", "Pd", "Pd", "Pd", "Pd"], "cartesian_positions_angstrom": [[2.515, 5.916, -17.186], [1.976, 3.112, -17.186], [-0.182, 4.981, -17.186], [1.436, 0.309, -17.186], [4.134, 1.243, -17.186], [4.674, 4.046, -17.186], [-0.722, 2.178, -17.186], [0.948, 6.277, -15.001], [3.109, 4.409, -15.001], [-0.131, 0.672, -15.0], [0.409, 3.473, -15.001], [-1.749, 5.343, -15.0], [2.567, 1.605, -15.0], [5.264, 2.54, -15.0], [5.039, -0.0, -11.889], [-0.0, -0.0, -11.891], [2.521, 0.002, -11.889], [3.775, 2.186, -11.888], [-2.518, 4.358, -11.889], [2.522, 4.362, -11.889], [-0.001, 4.364, -11.89], [6.3, 2.181, -11.89], [1.26, 2.181, -11.89], [5.036, -0.002, -10.528], [2.52, -0.0, -10.528], [3.776, 2.182, -10.527], [-0.001, 0.0, -10.53], [-2.516, 4.359, -10.528], [-0.001, 4.362, -10.529], [-1.256, 2.182, -10.529], [2.519, 4.362, -10.528], [1.258, 2.178, -10.528], [3.778, 0.728, -10.027], [1.259, 5.086, -10.025], [1.259, 0.725, -10.026], [0.001, 2.909, -10.026], [3.778, 5.088, -10.027], [-1.259, 5.088, -10.025], [6.294, 0.728, -10.026], [5.037, 2.906, -10.026], [2.515, 2.908, -10.027], [1.259, 5.089, -8.478], [1.26, 0.728, -8.479], [-1.258, 5.088, -8.478], [6.294, 0.726, -8.478], [3.777, 0.728, -8.479], [5.035, 2.908, -8.478], [0.001, 2.908, -8.478], [2.518, 2.907, -8.479], [3.777, 5.088, -8.479], [-2.518, 5.815, -7.965], [5.035, 1.454, -7.965], [3.776, 3.635, -7.965], [2.518, 1.454, -7.964], [-0.0, 5.816, -7.964], [1.26, 3.634, -7.965], [-1.259, 3.634, -7.965], [2.518, 5.814, -7.963], [-0.0, 1.454, -7.965], [5.036, 1.454, -6.424], [3.777, 3.634, -6.424], [-2.518, 5.814, -6.424], [1.259, 3.633, -6.424], [2.518, 5.815, -6.422], [2.518, 1.454, -6.422], [0.0, 1.453, -6.424], [-1.259, 3.633, -6.424], [0.0, 5.815, -6.422], [1.259, 6.542, -5.908], [-3.777, 6.541, -5.909], [-1.26, 6.541, -5.909], [-0.0, 4.361, -5.91], [5.036, 4.361, -5.91], [6.295, 2.18, -5.909], [1.258, 2.18, -5.91], [2.518, 4.361, -5.911], [3.777, 2.18, -5.91], [-0.0, 4.36, -4.369], [0.0, -0.0, -4.367], [1.258, 6.541, -4.367], [-1.259, 2.181, -4.368], [-1.259, 6.542, -4.368], [5.036, 4.361, -4.369], [1.259, 2.181, -4.368], [2.517, 4.361, -4.369], [3.776, 2.18, -4.369], [5.035, 2.907, -3.854], [3.776, 5.087, -3.854], [6.294, 0.727, -3.854], [0.0, 2.907, -3.854], [-1.259, 5.088, -3.854], [1.258, 0.727, -3.854], [2.518, 2.908, -3.854], [1.258, 5.087, -3.854], [3.776, 0.727, -3.854], [5.036, 2.907, -2.313], [3.777, 5.088, -2.313], [6.294, 0.727, -2.313], [0.0, 2.907, -2.313], [-1.259, 5.088, -2.313], [1.259, 0.727, -2.313], [2.518, 2.907, -2.313], [1.259, 5.088, -2.313], [3.777, 0.727, -2.313], [-1.259, 3.634, -1.799], [-2.518, 5.814, -1.799], [0.0, 1.454, -1.799], [1.259, 3.634, -1.799], [0.0, 5.814, -1.799], [2.518, 1.454, -1.799], [3.777, 3.634, -1.799], [2.518, 5.814, -1.799], [5.036, 1.454, -1.799], [-1.259, 3.634, -0.257], [-2.518, 5.814, -0.257], [0.0, 1.454, -0.257], [1.259, 3.634, -0.257], [0.0, 5.814, -0.257], [2.518, 1.454, -0.257], [3.777, 3.634, -0.257], [2.518, 5.814, -0.257], [5.036, 1.454, -0.257], [0.0, 4.361, 0.257], [-1.259, 6.541, 0.257], [1.259, 2.18, 0.257], [2.518, 4.361, 0.257], [1.259, 6.541, 0.257], [3.777, 2.18, 0.257], [5.036, 4.361, 0.257], [0.0, 0.0, 0.257], [-1.259, 2.18, 0.257], [0.0, 4.361, 1.799], [-1.259, 6.541, 1.799], [1.259, 2.18, 1.799], [2.518, 4.361, 1.799], [1.259, 6.541, 1.799], [3.777, 2.18, 1.799], [5.036, 4.361, 1.799], [0.0, 0.0, 1.799], [-1.259, 2.18, 1.799], [1.259, 5.088, 2.313], [3.777, 0.727, 2.313], [2.518, 2.907, 2.313], [3.777, 5.088, 2.313], [6.294, 0.727, 2.313], [5.036, 2.907, 2.313], [-1.259, 5.088, 2.313], [1.259, 0.727, 2.313], [0.0, 2.907, 2.313], [1.258, 5.088, 3.853], [3.778, 0.727, 3.853], [2.517, 2.905, 3.853], [3.777, 5.088, 3.853], [6.294, 0.726, 3.853], [5.036, 2.907, 3.853], [-1.26, 5.088, 3.853], [1.257, 0.727, 3.853], [0.0, 2.907, 3.853], [3.776, 3.634, 4.366], [-2.518, 5.815, 4.367], [-0.001, 5.815, 4.367], [-0.002, 1.454, 4.367], [1.259, 3.635, 4.367], [5.036, 1.454, 4.367], [-1.259, 3.634, 4.367], [2.518, 5.814, 4.367], [2.517, 1.452, 4.366], [0.0, 1.455, 5.907], [-0.0, 5.814, 5.906], [3.776, 3.632, 5.905], [-2.518, 5.815, 5.906], [2.517, 1.453, 5.906], [-1.26, 3.635, 5.906], [2.519, 5.814, 5.906], [5.035, 1.453, 5.906], [1.26, 3.634, 5.906], [1.259, 2.181, 6.42], [-1.26, 2.181, 6.419], [2.518, 0.0, 6.421], [3.776, 2.179, 6.42], [3.777, 6.542, 6.421], [-0.0, 4.36, 6.42], [2.518, 4.36, 6.421], [1.259, 6.541, 6.419], [-2.519, 4.361, 6.42], [6.294, 2.178, 7.965], [1.257, 2.181, 7.967], [0.0, 4.362, 7.967], [2.517, 4.36, 7.967], [5.034, 0.0, 7.964], [-1.258, 6.539, 7.965], [3.778, 6.542, 7.966], [3.779, 2.18, 7.966], [-2.518, 4.362, 7.965], [1.261, 0.727, 8.467], [5.037, 2.908, 8.467], [-0.002, 2.908, 8.467], [1.26, 5.088, 8.468], [6.294, 0.725, 8.467], [2.517, 2.905, 8.466], [3.776, 0.727, 8.468], [3.776, 5.089, 8.467], [-1.259, 5.086, 8.47], [1.262, 0.726, 9.832], [1.262, 5.093, 9.832], [-0.01, 2.905, 9.832], [3.769, 5.09, 9.832], [2.521, 2.903, 9.83], [6.295, 0.722, 9.832], [5.042, 2.906, 9.832], [-1.26, 5.086, 9.834], [3.77, 0.732, 9.833], [-2.708, 5.761, 12.816], [1.608, 2.023, 12.817], [-0.551, 3.892, 12.817], [2.149, 4.825, 12.817], [4.304, 2.957, 12.817], [6.464, 1.089, 12.818], [3.766, 0.152, 12.817], [0.035, 2.379, 14.996], [2.733, 3.313, 14.996], [-2.123, 4.248, 14.996], [2.194, 0.509, 14.996], [3.273, 6.116, 14.996], [0.575, 5.182, 14.996], [4.891, 1.444, 14.996], [1.695, 6.463, 17.153], [0.616, 0.857, 17.153], [-1.542, 2.726, 17.153], [3.854, 4.594, 17.153], [3.314, 1.791, 17.153], [1.156, 3.66, 17.153], [-1.002, 5.529, 17.153], [6.572, 1.168, 19.326], [1.716, 2.103, 19.326], [-0.442, 3.972, 19.326], [-2.6, 5.84, 19.326], [4.414, 3.037, 19.326], [2.256, 4.906, 19.326], [3.874, 0.234, 19.326], [0.121, 2.417, 21.501], [2.819, 3.352, 21.501], [0.661, 5.221, 21.501], [2.279, 0.548, 21.501], [-2.037, 4.286, 21.502], [3.358, 6.155, 21.502], [4.977, 1.483, 21.501]]}}, {"contact_face": "(111)", "contact_strains_percent": [5.2, 5.2], "area_angstrom2": 22.0, "formula": "C72F8Pd21", "electron_barrier_eV": 1.41, "hole_barrier_eV": 3.89, "interface_energy_J_per_m2": -4.18, "k_mesh": [6, 6, 1], "largest_force_eV_per_angstrom": 0.233, "relaxation_settled": true, "thickest_mixed_layer_angstrom": 0.0, "contact_atoms": 21, "contact_atoms_over_3.6_angstrom_from_the_semiconductors": 21, "structure_from_the_learned_potential": {"lattice_angstrom": [[5.035, 0.0, 0.0], [-2.518, 4.361, 0.0], [1.244, 0.602, 37.682]], "species": ["Pd", "Pd", "Pd", "Pd", "Pd", "Pd", "F", "F", "F", "F", "C", "C", "C", "C", "C", "C", "C", "C", "C", "C", "C", "C", "C", "C", "C", "C", "C", "C", "C", "C", "C", "C", "C", "C", "C", "C", "C", "C", "C", "C", "C", "C", "C", "C", "C", "C", "C", "C", "C", "C", "C", "C", "C", "C", "C", "C", "C", "C", "C", "C", "C", "C", "C", "C", "C", "C", "C", "C", "C", "C", "C", "C", "C", "C", "C", "C", "C", "C", "C", "C", "C", "C", "F", "F", "F", "F", "Pd", "Pd", "Pd", "Pd", "Pd", "Pd", "Pd", "Pd", "Pd", "Pd", "Pd", "Pd", "Pd", "Pd", "Pd"], "cartesian_positions_angstrom": [[1.694, 4.39, -14.562], [1.694, 1.485, -14.562], [-0.826, 2.938, -14.562], [2.536, 2.936, -12.438], [0.017, 1.482, -12.436], [0.017, 4.39, -12.436], [-0.014, 2.905, -9.844], [3.765, 0.721, -9.847], [1.248, 0.726, -9.848], [2.505, 2.907, -9.843], [-0.01, 2.908, -8.458], [3.767, 0.726, -8.458], [1.25, 0.728, -8.457], [2.51, 2.91, -8.451], [1.25, 3.631, -7.965], [2.51, 1.454, -7.967], [-1.265, 3.634, -7.965], [-0.008, 1.454, -7.967], [1.254, 3.632, -6.42], [2.512, 1.451, -6.418], [-1.262, 3.629, -6.418], [-0.005, 1.451, -6.42], [2.513, -0.006, -5.905], [2.513, 4.357, -5.909], [1.252, 2.18, -5.906], [3.772, 2.177, -5.906], [2.516, -0.004, -4.362], [-1.262, 2.178, -4.365], [1.257, 2.177, -4.365], [-0.004, -0.001, -4.363], [1.256, 0.723, -3.852], [-0.002, 2.903, -3.849], [3.772, 0.726, -3.851], [2.515, 2.905, -3.852], [1.259, 0.727, -2.313], [0.0, 2.907, -2.313], [3.777, 0.727, -2.313], [2.518, 2.907, -2.313], [2.518, 1.454, -1.799], [1.259, 3.634, -1.799], [0.0, 1.454, -1.799], [-1.259, 3.634, -1.799], [2.518, 1.454, -0.257], [1.259, 3.634, -0.257], [0.0, 1.454, -0.257], [-1.259, 3.634, -0.257], [-1.259, 2.18, 0.257], [-2.518, 4.361, 0.257], [1.259, 2.18, 0.257], [0.0, 4.361, 0.257], [-1.259, 2.18, 1.799], [-2.518, 4.361, 1.799], [1.259, 2.18, 1.799], [0.0, 4.361, 1.799], [0.0, 2.907, 2.313], [1.259, 0.727, 2.313], [2.518, 2.907, 2.313], [3.777, 0.727, 2.313], [0.002, 2.903, 3.853], [1.26, 0.721, 3.852], [2.519, 2.903, 3.852], [3.778, 0.723, 3.85], [0.0, 1.449, 4.362], [-1.257, 3.629, 4.364], [1.26, 3.63, 4.364], [2.519, 1.448, 4.364], [-0.002, 1.446, 5.906], [-1.259, 3.627, 5.905], [2.517, 1.447, 5.905], [1.257, 3.626, 5.906], [2.518, -0.006, 6.42], [3.777, 2.175, 6.418], [1.258, 2.174, 6.417], [2.516, 4.354, 6.417], [-0.0, 4.358, 7.969], [3.775, 2.178, 7.966], [1.26, 2.175, 7.967], [2.518, 4.358, 7.968], [1.26, 0.723, 8.461], [0.0, 2.904, 8.459], [3.776, 0.724, 8.457], [2.517, 2.904, 8.46], [1.258, 0.714, 9.843], [0.005, 2.896, 9.846], [3.778, 0.718, 9.844], [2.52, 2.894, 9.842], [-1.254, 3.551, 12.425], [1.265, 2.097, 12.425], [3.783, 0.643, 12.428], [-0.419, 2.095, 14.554], [2.098, 3.55, 14.554], [2.099, 0.641, 14.554], [0.42, 0.639, 16.684], [2.937, 2.093, 16.684], [0.419, 3.546, 16.684], [1.259, 2.091, 18.836], [-1.259, 3.544, 18.836], [3.776, 0.637, 18.836], [2.097, 3.542, 20.989], [2.098, 0.635, 20.989], [-0.42, 2.088, 20.989]]}, "structure_relaxed_in_r2scan": {"lattice_angstrom": [[5.035, 0.0, 0.0], [-2.518, 4.361, 0.0], [1.261, 0.625, 38.505]], "species": ["Pd", "Pd", "Pd", "Pd", "Pd", "Pd", "F", "F", "F", "F", "C", "C", "C", "C", "C", "C", "C", "C", "C", "C", "C", "C", "C", "C", "C", "C", "C", "C", "C", "C", "C", "C", "C", "C", "C", "C", "C", "C", "C", "C", "C", "C", "C", "C", "C", "C", "C", "C", "C", "C", "C", "C", "C", "C", "C", "C", "C", "C", "C", "C", "C", "C", "C", "C", "C", "C", "C", "C", "C", "C", "C", "C", "C", "C", "C", "C", "C", "C", "C", "C", "C", "C", "F", "F", "F", "F", "Pd", "Pd", "Pd", "Pd", "Pd", "Pd", "Pd", "Pd", "Pd", "Pd", "Pd", "Pd", "Pd", "Pd", "Pd"], "cartesian_positions_angstrom": [[1.679, 4.394, -15.084], [1.679, 1.486, -15.084], [-0.839, 2.94, -15.084], [2.519, 2.942, -12.946], [0.001, 1.488, -12.946], [0.001, 4.395, -12.945], [0.0, 2.9, -9.834], [3.776, 0.735, -9.834], [1.252, 0.718, -9.827], [2.51, 2.906, -9.832], [-0.001, 2.905, -8.474], [3.773, 0.723, -8.473], [1.257, 0.725, -8.466], [2.514, 2.906, -8.471], [1.256, 3.631, -7.968], [2.517, 1.453, -7.968], [-1.261, 3.63, -7.971], [-0.004, 1.452, -7.969], [1.256, 3.633, -6.42], [2.515, 1.45, -6.421], [-1.259, 3.634, -6.424], [0.0, 1.452, -6.42], [2.516, -0.002, -5.905], [2.517, 4.358, -5.91], [1.259, 2.181, -5.906], [3.774, 2.18, -5.912], [2.518, 0.002, -4.366], [-1.258, 2.179, -4.372], [1.258, 2.18, -4.366], [-0.0, 0.001, -4.371], [1.258, 0.726, -3.854], [-0.002, 2.908, -3.855], [3.778, 0.727, -3.854], [2.519, 2.908, -3.856], [1.259, 0.727, -2.313], [0.0, 2.907, -2.313], [3.777, 0.727, -2.313], [2.518, 2.907, -2.313], [2.518, 1.454, -1.799], [1.259, 3.634, -1.799], [0.0, 1.454, -1.799], [-1.259, 3.634, -1.799], [2.518, 1.454, -0.257], [1.259, 3.634, -0.257], [0.0, 1.454, -0.257], [-1.259, 3.634, -0.257], [-1.259, 2.18, 0.257], [-2.518, 4.361, 0.257], [1.259, 2.18, 0.257], [0.0, 4.361, 0.257], [-1.259, 2.18, 1.799], [-2.518, 4.361, 1.799], [1.259, 2.18, 1.799], [0.0, 4.361, 1.799], [0.0, 2.907, 2.313], [1.259, 0.727, 2.313], [2.518, 2.907, 2.313], [3.777, 0.727, 2.313], [-0.004, 2.911, 3.852], [1.256, 0.731, 3.853], [2.514, 2.912, 3.852], [3.772, 0.729, 3.852], [-0.004, 1.457, 4.366], [-1.263, 3.638, 4.368], [1.254, 3.637, 4.369], [2.515, 1.458, 4.369], [-0.001, 1.454, 5.906], [-1.26, 3.635, 5.907], [2.517, 1.455, 5.908], [1.257, 3.634, 5.908], [2.516, 0.002, 6.421], [3.776, 2.181, 6.422], [1.257, 2.181, 6.423], [2.516, 4.362, 6.42], [0.008, 4.358, 7.967], [3.786, 2.175, 7.968], [1.262, 2.175, 7.968], [2.517, 4.357, 7.964], [1.261, 0.72, 8.462], [0.007, 2.906, 8.471], [3.782, 0.725, 8.477], [2.523, 2.902, 8.461], [1.249, 0.716, 9.826], [0.018, 2.91, 9.836], [3.785, 0.731, 9.842], [2.526, 2.892, 9.825], [-1.266, 3.549, 12.801], [1.252, 2.095, 12.801], [3.769, 0.641, 12.803], [-0.426, 2.097, 14.933], [2.092, 3.55, 14.933], [2.092, 0.643, 14.933], [0.414, 0.645, 17.042], [2.932, 2.098, 17.042], [0.414, 3.552, 17.042], [1.257, 2.104, 19.171], [-1.261, 3.558, 19.171], [3.774, 0.65, 19.171], [2.099, 3.563, 21.303], [2.099, 0.655, 21.303], [-0.419, 2.109, 21.303]]}}], "run_times": ["structure search with the learned potential PET-MAD, 3 runs (101 to 247 atoms): 903 to 1,549 s each on 16 vCPUs (AMD EPYC).", "r²SCAN relaxation in our DFT code, 3 runs (101 to 247 atoms): 350 to 1,335 s each on 16 vCPUs (Intel Xeon).", "r²SCAN single point in our DFT code, 3 runs (101 to 247 atoms): 309 to 2,401 s each on 16 vCPUs (Intel Xeon)."]}